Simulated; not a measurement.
{"formula": "Sc2O3", "space_group": "Ia-3", "property": "surface energy and band edges", "of": {"face": "(1 1 1)", "termination": "3 O, with 3 O at 0.26 Å and 3 O at 0.40 Å beneath it as cut"}, "method": {"name": "r²SCAN on a slab, with HSE06 for the band edges that are marked so", "program": "our DFT code", "known_error": "In our tests on ten faces, ionisation energies were on average 0.4 eV off in HSE06 and 0.8 in r²SCAN, and up to 1.1 and 1.7 too low (MgO), and seven faces' affinities 0.3 and 0.4 eV off on average, and up to 0.9 and 1.2; the surface energy is untested."}, "notes": ["The band edges are the crystal's own, and leave out the face's states in the gap.", "The cut breaks 14.3 Sc–O (2.08 to 2.16 Å) bonds per nm², for the two new faces together.", "The slab is bare and stoichiometric. A learned potential (PET-OMat) chose its cut and starting positions, from which r²SCAN relaxed it, with its middle held. A reconstruction may have been missed.", "The remaining notes are on the crystal's structure and ground state.", "The gap in r²SCAN is typically 20 to 30% too narrow, by our tests."], "caution": "The crystal's structure or ground state is in some doubt; see the notes after the results.", "values": {"surface_energy_J_per_m2": 1.14, "ionisation_energy_eV": 6.75, "electron_affinity_eV": 2.31, "ionisation_energy_hse06_eV": 7.46, "electron_affinity_hse06_eV": 1.77, "gap_at_face_eV": 4.06, "filled_surface_states_above_valence_top_eV": 0.37, "tensile_surface_stress_averaged_over_directions_N_per_m": 1.5, "outer_atoms_move_out_from_slab_middle_A": {"O": -0.05}}, "structure": {"cell": {"a": 9.836}, "sites": [["Sc", "8a", 0, 0, 0], ["Sc", "24d", 0.2859, 0, 0.25], ["O", "48e", 0.0955, 0.1415, 0.6311]], "relaxed_in": "r²SCAN", "starting_structure": "a measured one from the Crystallography Open Database", "slab": {"atoms": 240, "thickness_A": 17.0, "surface_cell": {"a": 13.91, "b": 13.91, "gamma": 60.0}}}, "ground_state": {"method": "r²SCAN", "program": "our DFT code", "energy_above_hull_meV_per_atom": 0, "magnetic_order": "none"}, "notes_on_the_results": {"notes": ["The remaining notes are on the crystal's structure and ground state.", "Only estimates put some other structures of this formula higher, so one may still be lower. They rest partly on a stored DFT result in ABINIT's r²SCAN, shifted by a fit to the scale of our DFT code's r²SCAN, and partly on a structure that a learned potential relaxed, and DFT didn't."]}, "run_times": {"this_property": ["The learned potential PET-OMat, first guess at the structure, which DFT may not use (40 atoms): 11 s on 4 vCPUs (AMD EPYC).", "The learned potential PET-OMat, screening and relaxations of candidate slabs, 5 runs: from 13 s (at most 128 atoms) to 3.3 min (at most 200 atoms, 5 faces) on 16 vCPUs, summing to 10 min.", "Our DFT code, r²SCAN relaxation in a fixed cell, 5 runs (cell with vacuum): from 1.8 min (80 atoms, 4 k-points, 4 steps) to 16 min (200 atoms, 2 k-points, 5 steps) on 16 vCPUs, summing to 46 min.", "Our DFT code, r²SCAN relaxation in a fixed cell (320 atoms, 2 k-points, cell with vacuum, 5 steps): 23 min on 32 vCPUs (AMD EPYC).", "Our DFT code, r²SCAN single point, 11 runs: from 12 s (40 atoms, 33 k-points) to 33 min (320 atoms, 3 k-points, cell with vacuum) on 16 vCPUs, summing to 57 min.", "Our DFT code, r²SCAN single point (40 atoms, 36 k-points): 38 s on 4 vCPUs (AMD EPYC).", "Our DFT code, r²SCAN single point with band energies, 2 runs (cell with vacuum): 10 min (240 atoms, 4 k-points, bands at 6 k-points) and 15 min (120 atoms, 9 k-points, bands at 20 k-points) on 16 vCPUs (AMD EPYC).", "Our DFT code, r²SCAN single point with band energies (40 atoms, 3×3×3 k-mesh, bands at 1 k-point): 16 s on 4 vCPUs (AMD EPYC).", "Our DFT code, r²SCAN single point with band energies (320 atoms, 3 k-points, bands at 9 k-points, cell with vacuum): 36 min on 32 vCPUs (Intel Xeon).", "Our DFT code, HSE06 single point with band energies (40 atoms, 3×3×3 k-mesh, bands at 1 k-point): 2.2 min on 16 vCPUs (AMD EPYC).", "Our DFT code, HSE06 single point, 2 runs (cell with vacuum): 14 min (160 atoms, 1 k-point) and 24 min (80 atoms, 4 k-points) on 16 vCPUs (AMD EPYC).", "Our DFT code, HSE06 single point, out of memory (200 atoms, 2 k-points, cell with vacuum): 63 s on 16 vCPUs (AMD EPYC).", "Together these used 80 vCPU-hours.", "These runs were for 3 cuts of its faces together."]}}